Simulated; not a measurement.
{"formula": "Sr2FeNbO6", "space_group": "P2_1/c", "property": "magnetic ground state among collinear orders", "method": {"name": "r²SCAN+U (U = 2.5 eV on Fe)", "program": "dft", "known_error": "On oxides and halides with a U in our tests, it told rightly whether a magnet has a net moment or is an antiferromagnet in 158 of 184, missed measured ordered moments by 0.3 μB on average, and gave an order to 10 of 11 that really have none."}, "notes": ["The moments are spins alone, and a site's is that within a sphere whose radius is about 0.4 of its atom's shortest bond.", "A label such as O1 counts that element's sites, in the structure's order.", "In our tests on oxides, the gap in r²SCAN with a U missed measured ones by 0.5 eV on average, and was about as often too wide as too narrow."], "caution": "Some of these results are doubtful; see the notes after them.", "values": {"magnetic_order": "antiferromagnetic", "kind_of_order_is_decided_in_this_method": true, "net_moment_μB_per_formula_unit": 0.0, "site_moments_μB": {"Fe": [4.02, -4.02], "O1": [0.09, -0.09], "O2": [0.09, -0.09], "O3": [0.08, -0.08]}, "list_of_orders": [{"order": "the ground state's order (spins opposed in 2/5 of the Fe–Fe pairs at 5.61 Å and all at 5.63 Å)", "energy_meV_per_magnetic_atom": -26}, {"order": "spins opposed in 3/5 of the Fe–Fe pairs at 5.61 Å and none at 5.63 Å", "energy_meV_per_magnetic_atom": -19.3}, {"order": "spins opposed in 2/5 of the Fe–Fe pairs at 5.61 Å and none at 5.63 Å", "energy_meV_per_magnetic_atom": -10.6}, {"order": "spins opposed in 4/5 of the Fe–Fe pairs at 5.61 Å and none at 5.63 Å", "energy_meV_per_magnetic_atom": -8.1}, {"order": "parallel spins", "energy_meV_per_magnetic_atom": 0}]}, "structure": {"cell": {"a": 5.634, "b": 5.613, "c": 9.724, "beta": 125.41}, "sites": [["Sr", "4e", 0.2472, 0.0097, 0.7496], ["Fe", "2a", 0, 0, 0], ["Nb", "2d", 0.5, 0, 0.5], ["O", "4e", 0.2125, 0.2333, 0.4745], ["O", "4e", 0.2414, 0.7373, 0.4743], ["O", "4e", 0.3016, 0.0037, 0.2523]], "relaxed_in": "r²SCAN+U (U = 2.5 eV on Fe)", "starting_structure": "a calculated one from the Alexandria database"}, "ground_state": {"method": "r²SCAN+U", "program": "dft", "energy_above_hull_meV_per_atom": 0}, "notes_on_the_results": {"notes": ["By their coarse meshes of k-points, the list's energies can be several meV off.", "Spins are opposed in 2/5 of the Fe–Fe pairs at 5.61 Å and in all at 5.63 Å. The spins form alternating (1 0 −2) layers, 4.6 Å apart.", "This is the lowest state found from nine collinear starts. The list's distances and energies, per Fe, are from rougher runs with fewer k-points, on the structure relaxed from parallel spins. With the two compared states relaxed and with the full k-points, this state lies 25 meV per Fe below parallel spins. The list leaves out further states, from −7.5 up."]}}